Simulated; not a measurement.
{"formula": "Pt4AuZn", "space_group": "P4/mmm", "property": "relaxed structure and formation energy", "method": {"name": "r²SCAN", "program": "dft", "known_error": "On alloys and other crystals with few anions or none in our tests, it missed measured formation enthalpies by 0.05 eV per atom and volumes by 1.5% on average. Its competing phases and elements may have used any of our builds. Put on one zero, their energies agreed within 0.13 meV per atom in nine of ten, but about one magnetic run in fifty ended in another state."}, "notes": ["A learned potential took the relaxation's first steps, and DFT finished it. No distortion of lower symmetry was looked for, except any that an order of spins or orbitals brings, so the crystal may be unstable against one.", "The values with spin–orbit coupling rest on a further run, with no atom moved. All the others leave it out.", "The hull is built from a list of measured and predicted phases of these elements, in the same method. Most of those were relaxed by a learned potential and then loosely by DFT, which in a few left the potential's cell as it was.", "In our tests the cohesive energies of 22 transition metals missed by 0.4 eV per atom on average, and a compound carries its elements' errors in proportion.", "The states at the Fermi level are averaged over about 0.1 eV.", "A label such as Pt1 counts that element's sites, in the structure's order.", "The formation energy is relative to fcc Pt, fcc Au and hcp Zn.", "Our list of phases has no other structure of this formula, so none was compared."], "structure": {"cell": {"a": 2.791, "c": 11.758}, "sites": [["Pt", "2g", 0, 0, 0.3488], ["Pt", "2h", 0.5, 0.5, 0.1779], ["Au", "1a", 0, 0, 0], ["Zn", "1d", 0.5, 0.5, 0.5]], "relaxed_in": "r²SCAN", "before_relaxation": {"source": "a calculated one from the Alexandria database", "space_group": "P4/mmm", "cell": {"a": 2.804, "c": 11.961}, "sites": [["Pt", "2g", 0, 0, 0.3481], ["Pt", "2h", 0.5, 0.5, 0.1779], ["Au", "1a", 0, 0, 0], ["Zn", "1d", 0.5, 0.5, 0.5]]}}, "values": {"formation_energy_eV_per_atom": -0.19, "energy_above_hull_meV_per_atom": 65, "cohesive_energy_eV_per_atom": 4.79, "band_gap_eV": 0.0, "states_at_fermi_level_per_eV_per_atom": 0.62, "unenhanced_sommerfeld_coefficient_mJ_per_K2_per_mol_of_atoms": 1.45, "density_g_per_cm3": 18.91, "volume_Å3_per_atom": 15.26, "magnetic_order": "none", "formation_energy_with_spin_orbit_eV_per_atom": -0.184, "band_gap_with_spin_orbit_eV": 0.0, "states_at_fermi_level_with_spin_orbit_per_eV_per_atom": 0.64, "dimensions_of_bonding": 3, "is_polar": false, "nearest_neighbours_Å": {"Pt–Zn": 2.66, "Au–Au": 2.79, "Pt–Pt": 2.79}, "neighbours": {"Pt1": "4 Zn at 2.66 Å and 8 Pt (4 at 2.79 and 4 at 2.82 Å) [cuboctahedron]", "Pt2": "8 Pt (4 at 2.79 and 4 at 2.82 Å) and 4 Au at 2.88 Å [cuboctahedron]", "Au": "4 Au at 2.79 Å and 8 Pt at 2.88 Å [cuboctahedron]", "Zn": "8 Pt at 2.66 Å and 4 Zn at 2.79 Å [cuboctahedron]"}, "lowest_mixture_of_other_formulas": [{"formula": "Pt5Zn", "space_group": "Cmmm", "share_of_atoms": 0.5, "formation_energy_eV_per_atom": -0.267, "structure_is_from": "Alexandria"}, {"formula": "Pt3Zn", "space_group": "Pm-3m", "share_of_atoms": 0.333, "formation_energy_eV_per_atom": -0.364, "structure_is_from": "the Materials Project"}, {"formula": "Au", "share_of_atoms": 0.167}], "energy_above_that_mixture_meV_per_atom": 65}, "notes_on_the_results": {"notes": ["No lower state came from starting with parallel or opposed spins."]}, "run_times": {"relaxation_and_ground_state": ["The learned potential PET-MAD, first guess at the structure, which DFT may not use (6 atoms): 11 s on 4 vCPUs (AMD EPYC).", "r²SCAN single point, 12 runs: from 6 s (6 atoms, 392 k-points, light settings) to 35 s (12 atoms, 162 k-points, spin-polarised, light settings) on 4 vCPUs (AMD EPYC), summing to 3.0 min.", "r²SCAN relaxation (6 atoms, 392 k-points, 6 steps): 27 s on 4 vCPUs (AMD EPYC).", "r²SCAN relaxation (6 atoms, 972 k-points, 4 steps): 11 s on 16 vCPUs (AMD EPYC).", "r²SCAN single point with band energies (6 atoms, 484 k-points, bands at 241 k-points): 18 s on 4 vCPUs (AMD EPYC).", "r²SCAN single point with density of states (6 atoms, 363 k-points, 2,904-point k-mesh for the density of states): 13 s on 4 vCPUs (AMD EPYC).", "r²SCAN+SOC single point with density of states (6 atoms, 363 k-points, 2,904-point k-mesh for the density of states): 20 s on 16 vCPUs (AMD EPYC).", "Together these used 25 vCPU-minutes."]}}